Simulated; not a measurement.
{"material": "Ti₄P₃ on ZnSe(110)", "family": "metallic compounds on III–V and II–VI semiconductors", "design": {"semiconductor": "ZnSe", "face": "(110)", "contact": "Ti4P3"}, "name": "Ti₄P₃ on ZnSe(110)", "semiconductor": "ZnSe", "semiconductor_face": "(110)", "contact": "Ti4P3", "contact_structure": "relaxed from COD 1539452", "contact_space_group": "I-43d", "spin": "none, so any magnetic order is left out", "terminating_element": null, "segregated_element": null, "method": "Periodic cells of alternating semiconductor and contact, each with two interfaces and its own orientation of the contact, which takes the strain. The learned potential PET-MAD chose each cell's endings and arrangement. Our DFT code then relaxed all but the semiconductor's middle in r²SCAN (PAW, 480 eV). A barrier joins r²SCAN's Fermi level to the bulk's HSE06 band edges through the electrostatic potential in that middle, with spin–orbit coupling in the valence edge. It and the interface energy are means of the cell's two interfaces. The interface energy is against the bulk semiconductor and the strained contact, whose strain energy is the learned potential's, at the chemical potentials given, which are in the middle of any range that is left free, and against the pure element for any added atoms. That with no reservoir has each cell at the potentials that favour it least, of those that the two crystals allow. A relaxation has settled once its forces are under 0.12 eV/Å and the next step promises under 0.03 eV, or once they are under 0.35 eV/Å and two steps have gained under 0.03 eV.", "check_against_measurements": {"summary": "This method failed its comparison with measurements on such contacts. Against 47 published barriers of cleanly laid contacts on III–V crystals, nearly all pure metals and two on an antimony-covered face, it was 0.30 eV off (root mean square), and 0.19 eV too low on average. The difference between two contacts on one crystal was 0.22 eV off, which is worse than the 0.17 eV of predicting none, though the difference between two semiconductors under one metal did beat that. These compounds, the ordered alloys and interface energies are unchecked. So these values are this method's, and aren't known to be a real contact's.", "properties": {}}, "notes": ["every interface is clean and at 0 K; the search lets the outer 3 to 4 Å of each crystal mix, which for a reactive metal can take up most or all of the contact, as that may be only 11 Å thick", "the search is short and can miss the lowest arrangement, and the barriers have no image lowering or band bending", "the k-mesh is shifted to leave out the zone's centre, so states at a band's very edge aren't sampled; a negative barrier means that the Fermi level lies in the band, and its size is rough", "VASP supplied the band edges' small steps from the k-mesh to the true extrema, and the spin–orbit shift", "the comparison with measurements above has no II–VI crystal; in a separate one, electron barriers on ZnS, ZnTe and CdTe were nearly 0.4 eV too low"], "caution": "Some of these results are doubtful; see the notes after them.", "electron_barrier_eV": 0.54, "hole_barrier_eV": 1.76, "hse06_band_gap_eV": 2.29, "interface_energy_J_per_m2": 0.62, "interface_energy_with_no_reservoir_J_per_m2": 1.66, "values_are": "means over the cells", "cells_without_a_result": 0, "barrier_standard_error_eV": 0.17, "barrier_standard_error_is": "from these cells' scatter", "chemical_potentials_against_the_elements_eV": {"Zn": -0.85, "Se": -0.85, "Ti": -1.1, "P": -1.47}, "cells": [{"contact_face": "(110)", "contact_strains_percent": [-6.3, -6.3], "area_angstrom2": 68.1, "formula": "P28Se43Ti40Zn36", "electron_barrier_eV": 0.7, "hole_barrier_eV": 1.59, "interface_energy_J_per_m2": 0.56, "rough_electron_barriers_at_the_semiconductors_upper_and_lower_faces_from_the_field_in_its_middle_eV": [0.78, 0.63], "k_mesh": [4, 4, 1], "largest_force_eV_per_angstrom": 0.057, "relaxation_settled": true, "thickest_mixed_layer_angstrom": 0.1, "contact_atoms": 68, "contact_atoms_over_3.6_angstrom_from_the_semiconductors": 45, "structure_from_the_learned_potential": {"lattice_angstrom": [[4.007, 5.667, 0.0], [-8.015, 5.667, 0.0], [-1.169, 3.026, 41.374]], "species": ["Ti", "Ti", "P", "P", "P", "P", "P", "P", "Ti", "Ti", "Ti", "Ti", "Ti", "Ti", "P", "P", "Se", "Ti", "Ti", "Se", "Se", "Se", "Se", "Se", "Se", "Zn", "Zn", "Zn", "Se", "Zn", "Se", "Se", "Zn", "Zn", "Zn", "Zn", "Zn", "Se", "Se", "Se", "Se", "Se", "Se", "Zn", "Zn", "Zn", "Se", "Se", "Se", "Zn", "Zn", "Zn", "Se", "Se", "Se", "Zn", "Zn", "Zn", "Se", "Se", "Se", "Zn", "Zn", "Zn", "Se", "Se", "Se", "Zn", "Zn", "Zn", "Se", "Se", "Se", "Zn", "Zn", "Zn", "Se", "Se", "Se", "Zn", "Zn", "Zn", "Se", "Se", "Se", "Zn", "Zn", "Zn", "Zn", "Zn", "Zn", "Se", "Se", "Se", "Se", "Se", "Se", "Ti", "Ti", "P", "P", "Ti", "Ti", "Ti", "Ti", "Ti", "P", "P", "Ti", "P", "P", "P", "P", "Ti", "Ti", "Ti", "Ti", "Ti", "Ti", "Ti", "Ti", "P", "P", "P", "P", "P", "P", "Ti", "Ti", "Ti", "Ti", "Ti", "Ti", "Ti", "Ti", "P", "P", "P", "P", "P", "P", "Ti", "Ti", "Ti", "Ti", "Ti", "Ti"], "cartesian_positions_angstrom": [[-1.347, 3.891, -18.333], [-3.336, 9.581, -18.351], [-4.11, 7.377, -18.24], [-2.078, 1.669, -18.111], [-1.12, 6.258, -17.619], [-7.09, 6.31, -17.532], [0.797, 4.023, -17.08], [-5.162, 3.918, -17.038], [-3.34, 5.334, -17.059], [2.717, 5.342, -16.861], [-5.438, 7.968, -16.293], [0.573, 7.696, -16.193], [-2.421, 7.777, -16.211], [-0.461, 2.18, -16.151], [-3.779, 9.658, -15.747], [-2.08, 3.934, -15.417], [-4.131, 6.435, -14.838], [0.197, 4.709, -14.717], [-4.423, 4.0, -14.666], [2.16, 6.3, -14.6], [1.163, 2.399, -14.18], [-1.043, 7.238, -14.116], [-3.949, 9.918, -12.212], [-4.012, 4.268, -12.012], [-0.022, 4.424, -11.996], [-2.008, 8.555, -11.856], [-5.991, 8.69, -11.861], [-1.975, 3.11, -11.6], [-6.051, 7.079, -10.052], [-3.952, 11.189, -10.142], [2.072, 7.028, -9.999], [-2.029, 7.081, -9.971], [-4.046, 5.716, -9.998], [-0.006, 5.758, -9.947], [-6.005, 8.48, -8.016], [-1.988, 2.828, -7.995], [-2.018, 8.524, -7.978], [-4.002, 4.247, -8.032], [-4.018, 9.921, -8.03], [0.009, 4.25, -8.02], [-2.004, 7.084, -6.011], [-6.011, 7.084, -6.011], [-2.004, 1.417, -6.011], [-4.007, 5.667, -6.011], [-8.014, 5.667, -6.011], [0.0, 5.667, -6.011], [-4.007, 4.25, -4.007], [-4.007, 9.918, -4.007], [0.0, 4.25, -4.007], [-2.004, 8.501, -4.007], [-6.011, 8.501, -4.007], [-2.004, 2.834, -4.007], [-2.004, 7.084, -2.004], [-6.011, 7.084, -2.004], [-2.004, 1.417, -2.004], [-4.007, 5.667, -2.004], [-8.014, 5.667, -2.004], [0.0, 5.667, -2.004], [-4.007, 4.25, 0.0], [-4.007, 9.918, 0.0], [0.0, 4.25, 0.0], [-2.004, 8.501, 0.0], [-6.011, 8.501, 0.0], [-2.004, 2.834, 0.0], [-2.004, 7.084, 2.004], [-6.011, 7.084, 2.004], [-2.004, 1.417, 2.004], [-4.007, 5.667, 2.004], [-8.014, 5.667, 2.004], [0.0, 5.667, 2.004], [-4.007, 4.25, 4.007], [-4.007, 9.918, 4.007], [0.0, 4.25, 4.007], [-2.004, 8.501, 4.007], [-6.011, 8.501, 4.007], [-2.004, 2.834, 4.007], [-2.004, 7.084, 6.011], [-6.011, 7.084, 6.011], [-2.004, 1.417, 6.011], [-4.007, 5.667, 6.011], [-8.014, 5.667, 6.011], [0.0, 5.667, 6.011], [-3.965, 4.122, 7.887], [-4.038, 9.973, 8.03], [-0.013, 4.234, 8.067], [-2.066, 8.538, 7.977], [-5.993, 8.494, 8.028], [-1.957, 2.72, 8.106], [-3.919, 5.775, 9.54], [-0.047, 5.71, 10.012], [-4.007, 11.387, 10.04], [-5.916, 7.048, 10.02], [-2.031, 7.245, 10.057], [1.942, 7.116, 10.264], [-3.59, 4.65, 11.806], [-4.564, 9.828, 11.867], [-0.183, 3.807, 12.015], [-3.897, 7.241, 12.098], [-2.381, 2.623, 12.904], [-0.278, 6.98, 13.123], [-6.078, 6.861, 13.214], [1.423, 5.159, 13.502], [-1.708, 5.241, 13.709], [-3.58, 10.776, 13.94], [-4.636, 5.118, 14.016], [0.494, 2.741, 14.254], [-1.231, 1.198, 14.571], [-3.434, 7.107, 14.535], [-1.419, 8.303, 14.792], [-5.38, 9.338, 15.176], [-3.153, 3.625, 15.148], [-0.217, 4.687, 15.562], [-6.28, 4.719, 15.868], [0.576, 6.891, 15.811], [-5.573, 6.964, 15.934], [-2.447, 5.746, 16.402], [3.529, 5.744, 16.602], [-1.377, 2.88, 16.682], [-3.533, 8.581, 16.703], [1.457, 4.123, 17.288], [-4.433, 4.113, 17.232], [0.769, 1.895, 17.572], [-1.234, 7.559, 17.407], [-4.281, 6.496, 18.015], [1.656, 6.512, 18.046], [-2.327, 4.122, 18.517], [-4.386, 9.767, 18.602], [-6.5, 5.507, 18.74], [-0.515, 5.567, 18.815], [-0.663, 2.354, 19.435], [-2.635, 8.007, 19.386], [-5.654, 7.994, 19.538], [0.36, 8.045, 19.531], [2.494, 5.541, 20.176], [-3.498, 5.531, 20.131], [0.632, 4.11, 20.384], [-5.351, 4.109, 20.357], [-7.303, 6.491, 20.897], [-1.332, 6.508, 20.904], [-2.234, 1.923, 21.437], [-4.254, 7.546, 21.461], [-3.494, 9.78, 21.628], [-1.483, 4.129, 21.738], [-0.458, 8.581, 22.237], [1.517, 2.902, 22.263], [0.53, 5.777, 22.393], [-5.452, 5.701, 22.438]]}, "structure_relaxed_in_r2scan": {"lattice_angstrom": [[4.007, 5.667, 0.0], [-8.015, 5.667, 0.0], [-1.245, 2.939, 41.716]], "species": ["Ti", "Ti", "P", "P", "P", "P", "P", "P", "Ti", "Ti", "Ti", "Ti", "Ti", "Ti", "P", "P", "Se", "Ti", "Ti", "Se", "Se", "Se", "Se", "Se", "Se", "Zn", "Zn", "Zn", "Se", "Zn", "Se", "Se", "Zn", "Zn", "Zn", "Zn", "Zn", "Se", "Se", "Se", "Se", "Se", "Se", "Zn", "Zn", "Zn", "Se", "Se", "Se", "Zn", "Zn", "Zn", "Se", "Se", "Se", "Zn", "Zn", "Zn", "Se", "Se", "Se", "Zn", "Zn", "Zn", "Se", "Se", "Se", "Zn", "Zn", "Zn", "Se", "Se", "Se", "Zn", "Zn", "Zn", "Se", "Se", "Se", "Zn", "Zn", "Zn", "Se", "Se", "Se", "Zn", "Zn", "Zn", "Zn", "Zn", "Zn", "Se", "Se", "Se", "Se", "Se", "Se", "Ti", "Ti", "P", "P", "Ti", "Ti", "Ti", "Ti", "Ti", "P", "P", "Ti", "P", "P", "P", "P", "Ti", "Ti", "Ti", "Ti", "Ti", "Ti", "Ti", "Ti", "P", "P", "P", "P", "P", "P", "Ti", "Ti", "Ti", "Ti", "Ti", "Ti", "Ti", "Ti", "P", "P", "P", "P", "P", "P", "Ti", "Ti", "Ti", "Ti", "Ti", "Ti"], "cartesian_positions_angstrom": [[-1.201, 3.864, -18.648], [-3.243, 9.558, -18.495], [-3.969, 7.3, -18.182], [-1.976, 1.698, -18.11], [-0.995, 6.204, -17.716], [-7.024, 6.339, -17.659], [0.857, 4.013, -17.163], [-4.998, 3.878, -17.133], [-3.179, 5.296, -16.914], [2.79, 5.349, -16.874], [-5.399, 7.946, -16.286], [0.609, 7.664, -16.158], [-2.353, 7.762, -16.256], [-0.441, 2.231, -16.123], [-3.663, 9.653, -15.844], [-2.092, 3.829, -15.154], [-4.051, 6.445, -14.789], [0.198, 4.683, -14.846], [-4.439, 3.981, -14.703], [2.217, 6.23, -14.612], [1.208, 2.408, -14.196], [-0.987, 7.244, -14.104], [-3.954, 9.928, -12.202], [-4.047, 4.266, -11.998], [-0.018, 4.436, -12.016], [-2.03, 8.561, -11.808], [-6.003, 8.714, -11.859], [-1.979, 3.145, -11.612], [-6.056, 7.093, -10.039], [-3.963, 11.207, -10.153], [2.062, 7.048, -10.001], [-2.043, 7.063, -9.939], [-4.07, 5.707, -10.012], [-0.004, 5.753, -9.983], [-6.013, 8.492, -8.018], [-1.989, 2.835, -8.002], [-2.026, 8.534, -7.976], [-4.009, 4.249, -8.024], [-4.023, 9.934, -8.03], [0.007, 4.263, -8.021], [-2.004, 7.084, -6.011], [-6.011, 7.084, -6.011], [-2.004, 1.417, -6.011], [-4.007, 5.667, -6.011], [-8.014, 5.667, -6.011], [0.0, 5.667, -6.011], [-4.007, 4.25, -4.007], [-4.007, 9.918, -4.007], [0.0, 4.25, -4.007], [-2.004, 8.501, -4.007], [-6.011, 8.501, -4.007], [-2.004, 2.834, -4.007], [-2.004, 7.084, -2.004], [-6.011, 7.084, -2.004], [-2.004, 1.417, -2.004], [-4.007, 5.667, -2.004], [-8.014, 5.667, -2.004], [0.0, 5.667, -2.004], [-4.007, 4.25, 0.0], [-4.007, 9.918, 0.0], [0.0, 4.25, 0.0], [-2.004, 8.501, 0.0], [-6.011, 8.501, 0.0], [-2.004, 2.834, 0.0], [-2.004, 7.084, 2.004], [-6.011, 7.084, 2.004], [-2.004, 1.417, 2.004], [-4.007, 5.667, 2.004], [-8.014, 5.667, 2.004], [0.0, 5.667, 2.004], [-4.007, 4.25, 4.007], [-4.007, 9.918, 4.007], [0.0, 4.25, 4.007], [-2.004, 8.501, 4.007], [-6.011, 8.501, 4.007], [-2.004, 2.834, 4.007], [-2.004, 7.084, 6.011], [-6.011, 7.084, 6.011], [-2.004, 1.417, 6.011], [-4.007, 5.667, 6.011], [-8.014, 5.667, 6.011], [0.0, 5.667, 6.011], [-3.973, 4.135, 7.894], [-4.051, 9.96, 8.008], [-0.02, 4.244, 8.058], [-2.074, 8.549, 7.99], [-6.014, 8.485, 8.056], [-1.96, 2.729, 8.121], [-3.944, 5.795, 9.565], [-0.069, 5.743, 10.005], [-4.007, 11.378, 10.029], [-5.941, 7.046, 10.026], [-2.049, 7.257, 10.046], [1.944, 7.108, 10.233], [-3.498, 4.657, 11.829], [-4.542, 9.806, 11.846], [-0.13, 3.736, 12.0], [-3.826, 7.303, 12.217], [-2.289, 2.546, 12.932], [-0.234, 6.91, 13.064], [-6.02, 6.78, 13.177], [1.473, 5.116, 13.517], [-1.609, 5.172, 13.75], [-3.541, 10.786, 13.903], [-4.57, 5.069, 14.013], [0.536, 2.685, 14.207], [-1.184, 1.155, 14.634], [-3.35, 7.002, 14.632], [-1.353, 8.188, 14.781], [-5.314, 9.274, 15.215], [-3.1, 3.537, 15.182], [-0.148, 4.605, 15.582], [-6.236, 4.595, 15.822], [0.641, 6.788, 15.933], [-5.559, 6.867, 15.981], [-2.358, 5.619, 16.466], [3.604, 5.622, 16.612], [-1.274, 2.783, 16.714], [-3.442, 8.461, 16.786], [1.518, 4.028, 17.279], [-4.397, 4.034, 17.248], [0.81, 1.797, 17.708], [-1.164, 7.462, 17.54], [-4.266, 6.427, 18.094], [1.731, 6.414, 18.15], [-2.281, 4.007, 18.547], [-4.359, 9.669, 18.639], [-6.459, 5.407, 18.925], [-0.468, 5.442, 18.979], [-0.655, 2.292, 19.561], [-2.628, 7.944, 19.472], [-5.668, 7.939, 19.719], [0.372, 7.972, 19.664], [2.526, 5.423, 20.241], [-3.469, 5.426, 20.16], [0.665, 4.022, 20.669], [-5.322, 4.022, 20.585], [-7.288, 6.388, 21.087], [-1.249, 6.396, 21.045], [-2.212, 1.774, 21.574], [-4.188, 7.433, 21.529], [-3.46, 9.672, 21.932], [-1.48, 4.01, 21.991], [-0.371, 8.469, 22.429], [1.627, 2.732, 22.497], [0.6, 5.618, 22.73], [-5.365, 5.597, 22.67]]}}, {"contact_face": "(110)", "contact_strains_percent": [-6.3, -6.3], "area_angstrom2": 68.1, "formula": "P32Se44Ti46Zn38", "electron_barrier_eV": 0.37, "hole_barrier_eV": 1.92, "interface_energy_J_per_m2": 0.67, "rough_electron_barriers_at_the_semiconductors_upper_and_lower_faces_from_the_field_in_its_middle_eV": [0.46, 0.28], "k_mesh": [4, 4, 1], "largest_force_eV_per_angstrom": 0.082, "relaxation_settled": true, "thickest_mixed_layer_angstrom": 0.0, "contact_atoms": 78, "contact_atoms_over_3.6_angstrom_from_the_semiconductors": 53, "structure_from_the_learned_potential": {"lattice_angstrom": [[4.007, 5.667, 0.0], [-8.015, 5.667, 0.0], [0.004, 0.921, 44.244]], "species": ["Ti", "Ti", "Ti", "Ti", "Ti", "Ti", "P", "P", "P", "P", "P", "P", "Ti", "Ti", "Ti", "Ti", "Ti", "Ti", "Se", "Se", "Se", "Se", "Zn", "Se", "Zn", "Zn", "Se", "Zn", "Se", "Se", "Se", "Se", "Zn", "Zn", "Zn", "Zn", "Zn", "Zn", "Se", "Se", "Se", "Se", "Se", "Se", "Zn", "Zn", "Zn", "Se", "Se", "Se", "Zn", "Zn", "Zn", "Se", "Se", "Se", "Zn", "Zn", "Zn", "Se", "Se", "Se", "Zn", "Zn", "Zn", "Se", "Se", "Se", "Zn", "Zn", "Zn", "Se", "Se", "Se", "Zn", "Zn", "Zn", "Se", "Se", "Se", "Zn", "Zn", "Zn", "Se", "Se", "Se", "Zn", "Zn", "Zn", "Zn", "Se", "Zn", "Zn", "Se", "Se", "Zn", "Se", "Se", "Se", "Ti", "Se", "P", "P", "Ti", "Ti", "Ti", "Ti", "Ti", "Ti", "Ti", "P", "P", "P", "P", "P", "P", "Ti", "Ti", "Ti", "Ti", "Ti", "Ti", "Ti", "Ti", "P", "P", "P", "P", "P", "P", "Ti", "Ti", "Ti", "Ti", "Ti", "Ti", "Ti", "Ti", "P", "P", "P", "P", "P", "P", "Ti", "Ti", "Ti", "Ti", "Ti", "Ti", "Ti", "Ti", "P", "P", "P", "P", "P", "P", "Ti", "Ti"], "cartesian_positions_angstrom": [[-3.077, 3.157, -18.467], [-5.02, 8.82, -18.443], [-2.028, 8.841, -18.367], [-0.027, 3.143, -18.312], [-2.21, 5.639, -17.888], [3.832, 5.624, -17.673], [-0.417, 7.059, -17.464], [-6.321, 7.132, -17.388], [-4.282, 4.684, -16.961], [1.57, 4.642, -16.892], [-3.501, 9.176, -16.451], [-1.544, 3.688, -16.454], [1.793, 7.096, -16.405], [-4.102, 6.977, -16.012], [-6.244, 5.341, -15.7], [-1.28, 8.286, -15.63], [0.612, 2.602, -15.493], [-0.349, 5.478, -15.391], [3.504, 6.11, -14.969], [0.735, 7.524, -14.192], [-2.374, 6.552, -14.065], [-5.56, 7.227, -14.016], [-4.37, 4.696, -13.972], [0.002, 3.853, -13.151], [-2.033, 2.808, -12.217], [-2.168, 8.338, -12.053], [-3.93, 9.971, -12.133], [-5.935, 8.679, -11.995], [-4.084, 4.064, -11.696], [2.098, 7.082, -10.148], [-6.068, 7.16, -10.058], [-2.063, 7.01, -10.003], [-3.94, 11.226, -10.087], [-4.116, 5.687, -9.906], [0.043, 5.947, -9.7], [-2.008, 2.805, -8.055], [-2.029, 8.488, -8.003], [-5.979, 8.489, -8.008], [0.01, 4.232, -8.035], [-4.003, 9.925, -8.019], [-4.023, 4.212, -7.972], [-2.004, 7.084, -6.011], [-6.011, 7.084, -6.011], [-2.004, 1.417, -6.011], [-4.007, 5.667, -6.011], [-8.014, 5.667, -6.011], [0.0, 5.667, -6.011], [-4.007, 4.25, -4.007], [-4.007, 9.918, -4.007], [0.0, 4.25, -4.007], [-2.004, 8.501, -4.007], [-6.011, 8.501, -4.007], [-2.004, 2.834, -4.007], [-2.004, 7.084, -2.004], [-6.011, 7.084, -2.004], [-2.004, 1.417, -2.004], [-4.007, 5.667, -2.004], [-8.014, 5.667, -2.004], [0.0, 5.667, -2.004], [-4.007, 4.25, 0.0], [-4.007, 9.918, 0.0], [0.0, 4.25, 0.0], [-2.004, 8.501, 0.0], [-6.011, 8.501, 0.0], [-2.004, 2.834, 0.0], [-2.004, 7.084, 2.004], [-6.011, 7.084, 2.004], [-2.004, 1.417, 2.004], [-4.007, 5.667, 2.004], [-8.014, 5.667, 2.004], [0.0, 5.667, 2.004], [-4.007, 4.25, 4.007], [-4.007, 9.918, 4.007], [0.0, 4.25, 4.007], [-2.004, 8.501, 4.007], [-6.011, 8.501, 4.007], [-2.004, 2.834, 4.007], [-2.004, 7.084, 6.011], [-6.011, 7.084, 6.011], [-2.004, 1.417, 6.011], [-4.007, 5.667, 6.011], [-8.014, 5.667, 6.011], [0.0, 5.667, 6.011], [0.031, 4.2, 8.004], [-4.046, 4.185, 7.987], [-4.006, 10.007, 8.12], [-2.075, 8.534, 7.948], [-5.94, 8.515, 8.008], [-2.014, 2.801, 8.027], [0.159, 5.895, 9.677], [-2.105, 6.889, 9.771], [-0.025, 0.291, 9.985], [-4.158, 5.476, 10.018], [-5.904, 7.161, 10.091], [1.996, 7.311, 10.162], [-2.109, 7.935, 11.883], [-4.415, 3.966, 12.065], [1.361, 4.36, 12.165], [-7.524, 5.538, 12.646], [-6.146, 7.696, 12.731], [-1.53, 5.52, 12.799], [-3.772, 7.882, 13.531], [-1.531, 2.363, 13.601], [0.713, 6.546, 13.624], [-2.105, 9.676, 14.167], [-3.132, 4.062, 14.271], [-5.12, 9.817, 14.238], [-0.073, 4.003, 14.37], [-2.256, 6.54, 14.971], [-0.208, 0.887, 14.906], [-0.46, 7.986, 15.164], [-6.352, 7.936, 15.158], [-4.475, 5.63, 15.622], [1.562, 5.602, 15.666], [-3.419, 10.234, 16.125], [-1.483, 4.548, 16.228], [-2.21, 2.32, 16.356], [-4.187, 8.009, 16.397], [0.74, 3.513, 17.045], [-1.292, 9.21, 17.028], [-0.277, 6.361, 17.174], [-6.268, 6.378, 17.197], [-3.247, 5.148, 17.725], [2.809, 5.143, 17.689], [-2.497, 7.375, 18.053], [-0.496, 1.699, 18.032], [-5.377, 8.442, 18.542], [-3.39, 2.768, 18.537], [0.664, 5.169, 19.041], [-5.366, 5.156, 19.059], [-3.215, 9.404, 19.383], [-1.207, 3.744, 19.323], [-1.049, 6.894, 19.939], [-7.06, 6.9, 19.923], [-4.053, 6.893, 20.08], [1.972, 6.9, 20.073], [-4.205, 3.729, 20.642], [1.804, 3.736, 20.624], [-2.354, 5.15, 20.98], [-4.367, 10.845, 20.987], [-2.385, 8.448, 21.465], [-0.386, 2.782, 21.45], [0.533, 7.376, 21.943], [-5.497, 7.38, 21.948], [-6.223, 5.163, 22.3], [-0.193, 5.148, 22.271], [2.706, 6.363, 22.87], [-3.285, 6.362, 22.864], [-2.277, 3.505, 23.014], [-4.308, 9.207, 22.97], [-1.192, 7.987, 23.538], [0.78, 2.32, 23.554], [-4.485, 4.554, 23.885], [1.525, 4.535, 23.917], [-7.402, 5.632, 24.394], [-1.363, 5.586, 24.346], [-1.362, 2.324, 24.951], [-3.369, 8.024, 24.829], [-5.227, 6.596, 25.233], [0.786, 6.552, 25.213]]}, "structure_relaxed_in_r2scan": {"lattice_angstrom": [[4.007, 5.667, 0.0], [-8.015, 5.667, 0.0], [-0.006, 0.893, 44.491]], "species": ["Ti", "Ti", "Ti", "Ti", "Ti", "Ti", "P", "P", "P", "P", "P", "P", "Ti", "Ti", "Ti", "Ti", "Ti", "Ti", "Se", "Se", "Se", "Se", "Zn", "Se", "Zn", "Zn", "Se", "Zn", "Se", "Se", "Se", "Se", "Zn", "Zn", "Zn", "Zn", "Zn", "Zn", "Se", "Se", "Se", "Se", "Se", "Se", "Zn", "Zn", "Zn", "Se", "Se", "Se", "Zn", "Zn", "Zn", "Se", "Se", "Se", "Zn", "Zn", "Zn", "Se", "Se", "Se", "Zn", "Zn", "Zn", "Se", "Se", "Se", "Zn", "Zn", "Zn", "Se", "Se", "Se", "Zn", "Zn", "Zn", "Se", "Se", "Se", "Zn", "Zn", "Zn", "Se", "Se", "Se", "Zn", "Zn", "Zn", "Zn", "Se", "Zn", "Zn", "Se", "Se", "Zn", "Se", "Se", "Se", "Ti", "Se", "P", "P", "Ti", "Ti", "Ti", "Ti", "Ti", "Ti", "Ti", "P", "P", "P", "P", "P", "P", "Ti", "Ti", "Ti", "Ti", "Ti", "Ti", "Ti", "Ti", "P", "P", "P", "P", "P", "P", "Ti", "Ti", "Ti", "Ti", "Ti", "Ti", "Ti", "Ti", "P", "P", "P", "P", "P", "P", "Ti", "Ti", "Ti", "Ti", "Ti", "Ti", "Ti", "Ti", "P", "P", "P", "P", "P", "P", "Ti", "Ti"], "cartesian_positions_angstrom": [[-3.018, 3.169, -18.516], [-4.956, 8.831, -18.544], [-1.976, 8.866, -18.328], [0.043, 3.146, -18.347], [-2.172, 5.689, -17.941], [3.863, 5.688, -17.758], [-0.374, 7.082, -17.43], [-6.281, 7.198, -17.378], [-4.265, 4.735, -17.0], [1.575, 4.68, -16.975], [-3.486, 9.199, -16.48], [-1.504, 3.713, -16.511], [1.806, 7.102, -16.347], [-4.069, 7.017, -16.016], [-6.239, 5.382, -15.724], [-1.274, 8.311, -15.606], [0.617, 2.719, -15.489], [-0.337, 5.497, -15.355], [3.542, 6.153, -14.998], [0.742, 7.533, -14.138], [-2.371, 6.549, -14.041], [-5.566, 7.23, -14.007], [-4.398, 4.74, -13.973], [-0.004, 3.909, -13.063], [-2.028, 2.84, -12.21], [-2.185, 8.354, -12.129], [-3.976, 9.968, -12.107], [-5.971, 8.66, -11.996], [-4.107, 4.07, -11.697], [2.086, 7.082, -10.127], [-6.08, 7.143, -10.035], [-2.075, 7.023, -10.024], [-3.952, 11.211, -10.077], [-4.122, 5.69, -9.927], [0.026, 5.955, -9.714], [-2.018, 2.809, -8.068], [-2.032, 8.484, -8.027], [-5.988, 8.487, -8.017], [0.001, 4.237, -8.031], [-4.007, 9.916, -7.998], [-4.029, 4.219, -7.968], [-2.004, 7.084, -6.011], [-6.011, 7.084, -6.011], [-2.004, 1.417, -6.011], [-4.007, 5.667, -6.011], [-8.014, 5.667, -6.011], [0.0, 5.667, -6.011], [-4.007, 4.25, -4.007], [-4.007, 9.918, -4.007], [0.0, 4.25, -4.007], [-2.004, 8.501, -4.007], [-6.011, 8.501, -4.007], [-2.004, 2.834, -4.007], [-2.004, 7.084, -2.004], [-6.011, 7.084, -2.004], [-2.004, 1.417, -2.004], [-4.007, 5.667, -2.004], [-8.014, 5.667, -2.004], [0.0, 5.667, -2.004], [-4.007, 4.25, 0.0], [-4.007, 9.918, 0.0], [0.0, 4.25, 0.0], [-2.004, 8.501, 0.0], [-6.011, 8.501, 0.0], [-2.004, 2.834, 0.0], [-2.004, 7.084, 2.004], [-6.011, 7.084, 2.004], [-2.004, 1.417, 2.004], [-4.007, 5.667, 2.004], [-8.014, 5.667, 2.004], [0.0, 5.667, 2.004], [-4.007, 4.25, 4.007], [-4.007, 9.918, 4.007], [0.0, 4.25, 4.007], [-2.004, 8.501, 4.007], [-6.011, 8.501, 4.007], [-2.004, 2.834, 4.007], [-2.004, 7.084, 6.011], [-6.011, 7.084, 6.011], [-2.004, 1.417, 6.011], [-4.007, 5.667, 6.011], [-8.014, 5.667, 6.011], [0.0, 5.667, 6.011], [0.011, 4.191, 7.982], [-4.06, 4.188, 7.96], [-4.04, 10.016, 8.106], [-2.103, 8.559, 7.942], [-5.954, 8.499, 8.04], [-2.034, 2.797, 8.049], [0.094, 5.898, 9.666], [-2.15, 6.895, 9.716], [-0.064, 0.262, 10.043], [-4.201, 5.468, 10.027], [-5.952, 7.144, 10.078], [1.951, 7.284, 10.152], [-2.077, 7.985, 11.805], [-4.344, 3.958, 11.995], [1.431, 4.327, 12.132], [-7.493, 5.536, 12.604], [-6.119, 7.676, 12.753], [-1.439, 5.514, 12.719], [-3.751, 7.881, 13.408], [-1.509, 2.382, 13.572], [0.755, 6.535, 13.634], [-2.105, 9.611, 14.101], [-3.115, 4.093, 14.228], [-5.083, 9.792, 14.225], [-0.016, 3.969, 14.368], [-2.239, 6.56, 14.832], [-0.202, 0.905, 14.876], [-0.441, 8.0, 15.156], [-6.316, 7.921, 15.179], [-4.452, 5.64, 15.634], [1.576, 5.575, 15.672], [-3.395, 10.231, 16.084], [-1.474, 4.582, 16.182], [-2.177, 2.331, 16.351], [-4.169, 8.029, 16.522], [0.734, 3.542, 17.028], [-1.305, 9.238, 17.006], [-0.298, 6.409, 17.189], [-6.276, 6.386, 17.251], [-3.23, 5.178, 17.71], [2.835, 5.168, 17.685], [-2.458, 7.39, 18.165], [-0.496, 1.727, 18.11], [-5.381, 8.438, 18.614], [-3.371, 2.779, 18.583], [0.68, 5.187, 19.035], [-5.335, 5.15, 19.083], [-3.196, 9.425, 19.503], [-1.178, 3.764, 19.458], [-0.984, 6.88, 20.011], [-7.011, 6.902, 19.973], [-4.004, 6.873, 20.17], [2.016, 6.887, 20.165], [-4.173, 3.742, 20.702], [1.824, 3.768, 20.671], [-2.327, 5.165, 21.137], [-4.345, 10.869, 21.127], [-2.374, 8.441, 21.569], [-0.379, 2.781, 21.562], [0.561, 7.387, 22.025], [-5.468, 7.404, 22.014], [-6.187, 5.182, 22.446], [-0.171, 5.166, 22.471], [2.706, 6.387, 23.002], [-3.3, 6.394, 22.99], [-2.291, 3.54, 23.196], [-4.316, 9.245, 23.124], [-1.17, 8.015, 23.639], [0.809, 2.337, 23.636], [-4.48, 4.568, 24.099], [1.54, 4.548, 24.115], [-7.372, 5.621, 24.556], [-1.36, 5.594, 24.521], [-1.317, 2.326, 25.064], [-3.33, 8.051, 24.971], [-5.209, 6.631, 25.458], [0.809, 6.582, 25.419]]}}], "notes_on_the_results": {"notes": ["in cells 1 and 2 the two interfaces together are rich in the semiconductor's anions, as the search could choose among a face's endings and add atoms; a real contact with fewer to draw on could have another barrier", "the search could add or remove atoms at the chemical potentials given, as if from a reservoir, and the interface energy includes what that gained; had the two crystals been their only source, with pure elements left over, the same cells would give 1.66 J/m², or less if those elements reacted in turn", "the calculated gap is 0.2 to 0.4 eV narrower than the measured one"]}, "run_times": ["structure search with the learned potential PET-MAD, 2 runs (147 to 160 atoms): 709 to 717 s each on 16 vCPUs (AMD EPYC).", "r²SCAN relaxation in our DFT code, 2 runs (147 to 160 atoms): 507 to 566 s each on 16 vCPUs (Intel Xeon).", "r²SCAN single point in our DFT code (147 atoms): 1,937 s on 16 vCPUs (Intel Xeon).", "r²SCAN single point in our DFT code (160 atoms): 252 s on 60 vCPUs (AMD EPYC)."]}